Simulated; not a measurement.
{"formula": "KSr2ScCl8", "space_group": "P2/m", "property": "band gap", "method": {"name": "HSE06, without phonons or spin–orbit coupling, but for the values that name the coupling", "program": "dft"}, "notes": ["Coordinates of k are in the reciprocal axes of the conventional cell."], "structure": {"cell": {"a": 6.286, "b": 8.765, "c": 6.512, "beta": 89.87}, "sites": [["K", "1a", 0, 0, 0], ["Sr", "2l", 0.5, 0.2532, 0.5], ["Sc", "1b", 0, 0.5, 0], ["Cl", "2m", 0.2565, 0, 0.6262], ["Cl", "2n", 0.2339, 0.5, 0.6787], ["Cl", "4o", 0.2293, 0.2968, 0.1451]], "relaxed_in": "r²SCAN+rVV10", "starting_structure": "a calculated one from the Alexandria database"}, "values": {"band_gap_eV": 5.29, "gap_type": "indirect", "valence_top_at": "Γ", "conduction_bottom_at": "zone-boundary point k = (0.5, 0.5, 0.5)", "least_direct_gap_eV": 5.33, "least_direct_gap_at": "zone-boundary point k = (0, 0.5, 0)", "band_gap_with_spin_orbit_eV": 5.29}, "ground_state": {"method": "r²SCAN+rVV10", "program": "dft", "energy_above_hull_meV_per_atom": 73, "band_gap_eV": 4.11, "magnetic_order": "none"}, "notes_on_the_results": {"notes": ["Spin–orbit coupling doesn't change the gap in r²SCAN on this structure, and so is taken not to change HSE06's."], "on_the_method": {"known_error": "In our tests on ten ionic halides to which it gave 4 to 6 eV, HSE06 was 1.1 to 2.6 eV narrower than the measured band gap."}}, "run_times": {"this_property": ["HSE06 single point with band energies (12 atoms, 16 k-points, bands at 6 k-points): 22 s on 16 vCPUs (Intel Xeon).", "r²SCAN single point, 2 runs (12 atoms): 8 s (36 k-points) and 16 s (96 k-points) on 4 vCPUs (Intel Xeon).", "r²SCAN single point with band energies (12 atoms, 36 k-points, bands at 89 k-points): 13 s on 16 vCPUs (Intel Xeon).", "r²SCAN single point with band energies (12 atoms, 36 k-points, bands at 39 k-points): 22 s on 4 vCPUs (Intel Xeon).", "r²SCAN+SOC single point with band energies (12 atoms, 36 k-points, with a search for the band edges over many further k-points): 25 s on 16 vCPUs (Intel Xeon).", "Together these used 19 vCPU-minutes.", "Of these, the runs added for a study of the band edges with spin–orbit coupling (methods run: r²SCAN, r²SCAN+SOC) used 13 vCPU-minutes.", "A calculation may also rest on runs that weren't added for it."]}}